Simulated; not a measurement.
{"formula": "K4PbO4", "space_group": "P-1", "property": "infrared spectrum", "method": {"name": "r²SCAN, from the harmonic vibrations at Γ and the Born charges", "program": "dft", "known_error": "In our tests of r²SCAN on 200 measured infrared and Raman lines of 41 crystals, half of the frequencies were within 1.6% and nine in ten within 7%, soft ones worst, but no intensity was compared with a measurement."}, "notes": ["By symmetry, the optical modes are 27Ag, seen in Raman spectra alone; and 24Au, seen in infrared spectra alone.", "Only a few kinds of bond are examined in naming a mode's motion, so it may also stretch others.", "The lines are at their harmonic, transverse frequencies. Stability away from Γ wasn't calculated. Intensities are areas, averaged over directions and for a mole of the formula as it's written. A relative one has the largest as 100, and is null where symmetry forbids the line. Only the main shares of the kinetic energy are given.", "The values leave out spin–orbit coupling.", "The remaining notes are on the crystal's structure and ground state.", "The gap in r²SCAN is typically 20 to 30% too narrow, by our tests."], "caution": "Some of these results are doubtful; see the notes after them.", "values": {"infrared_active_lines": 24, "strongest_line_cm-1": 497, "its_intensity_km_per_mol": 502, "total_intensity_km_per_mol": 3028, "highest_polar_longitudinal_frequency_cm-1": 582, "lines": [{"frequency_cm-1": 50, "symmetry": "Ag", "relative_intensity": null, "raman_active": true, "kinetic_energy": "K 67%, O 22%"}, {"frequency_cm-1": 59, "symmetry": "Ag", "relative_intensity": null, "raman_active": true, "kinetic_energy": "Pb 73%, K 16%", "motion": "shifts PbO₄ groups"}, {"frequency_cm-1": 65, "symmetry": "Ag", "relative_intensity": null, "raman_active": true, "kinetic_energy": "Pb 69%, K 18%", "motion": "shifts PbO₄ groups"}, {"frequency_cm-1": 74, "symmetry": "Ag", "relative_intensity": null, "raman_active": true, "kinetic_energy": "Pb 63%, K 27%", "motion": "shifts PbO₄ groups"}, {"frequency_cm-1": 79, "symmetry": "Au", "relative_intensity": 7, "raman_active": false, "kinetic_energy": "K 83%"}, {"frequency_cm-1": 80, "symmetry": "Ag", "relative_intensity": null, "raman_active": true, "kinetic_energy": "K 82%"}, {"frequency_cm-1": 83, "symmetry": "Au", "relative_intensity": 3, "raman_active": false, "kinetic_energy": "K 71%, O 28%"}, {"frequency_cm-1": 93, "symmetry": "Au", "relative_intensity": 2, "raman_active": false, "kinetic_energy": "K 76%, O 22%"}, {"frequency_cm-1": 102, "symmetry": "Ag", "relative_intensity": null, "raman_active": true, "kinetic_energy": "K 91%"}, {"frequency_cm-1": 105, "symmetry": "Au", "relative_intensity": 4, "raman_active": false, "kinetic_energy": "K 77%, O 19%"}, {"frequency_cm-1": 108, "symmetry": "Au", "relative_intensity": 3, "raman_active": false, "kinetic_energy": "K 80%, Pb 16%"}, {"frequency_cm-1": 110, "symmetry": "Ag", "relative_intensity": null, "raman_active": true, "kinetic_energy": "K 94%"}, {"frequency_cm-1": 113, "symmetry": "Au", "relative_intensity": 1, "raman_active": false, "kinetic_energy": "K 80%, Pb 15%"}, {"frequency_cm-1": 118, "symmetry": "Ag", "relative_intensity": null, "raman_active": true, "kinetic_energy": "K 89%"}, {"frequency_cm-1": 127, "symmetry": "Ag", "relative_intensity": null, "raman_active": true, "kinetic_energy": "K 68%, O 19%"}, {"frequency_cm-1": 128, "symmetry": "Au", "relative_intensity": 13, "raman_active": false, "kinetic_energy": "K 65%, Pb 28%"}, {"frequency_cm-1": 132, "symmetry": "Au", "relative_intensity": 6, "raman_active": false, "kinetic_energy": "K 76%, Pb 17%"}, {"frequency_cm-1": 137, "symmetry": "Ag", "relative_intensity": null, "raman_active": true, "kinetic_energy": "K 94%"}, {"frequency_cm-1": 140, "symmetry": "Ag", "relative_intensity": null, "raman_active": true, "kinetic_energy": "K 95%"}, {"frequency_cm-1": 142, "symmetry": "Au", "relative_intensity": 2, "raman_active": false, "kinetic_energy": "K 90%"}, {"frequency_cm-1": 147, "symmetry": "Au", "relative_intensity": 9, "raman_active": false, "kinetic_energy": "K 82%"}, {"frequency_cm-1": 148, "symmetry": "Ag", "relative_intensity": null, "raman_active": true, "kinetic_energy": "K 79%, O 18%"}, {"frequency_cm-1": 154, "symmetry": "Au", "relative_intensity": 3, "raman_active": false, "kinetic_energy": "K 88%"}, {"frequency_cm-1": 166, "symmetry": "Ag", "relative_intensity": null, "raman_active": true, "kinetic_energy": "K 82%, O 15%"}, {"frequency_cm-1": 172, "symmetry": "Ag", "relative_intensity": null, "raman_active": true, "kinetic_energy": "K 88%"}, {"frequency_cm-1": 174, "symmetry": "Au", "relative_intensity": 14, "raman_active": false, "kinetic_energy": "K 60%, O 36%"}, {"frequency_cm-1": 176, "symmetry": "Ag", "relative_intensity": null, "raman_active": true, "kinetic_energy": "K 62%, O 36%"}, {"frequency_cm-1": 180, "symmetry": "Au", "relative_intensity": 0, "raman_active": false, "kinetic_energy": "O 61%, K 36%", "motion": "turns PbO₄ groups"}, {"frequency_cm-1": 182, "symmetry": "Ag", "relative_intensity": null, "raman_active": true, "kinetic_energy": "O 50%, K 49%"}, {"frequency_cm-1": 187, "symmetry": "Au", "relative_intensity": 5, "raman_active": false, "kinetic_energy": "O 78%, K 20%", "motion": "turns PbO₄ groups"}, {"frequency_cm-1": 191, "symmetry": "Au", "relative_intensity": 0, "raman_active": false, "kinetic_energy": "K 56%, O 41%"}, {"frequency_cm-1": 192, "symmetry": "Ag", "relative_intensity": null, "raman_active": true, "kinetic_energy": "O 73%, K 26%", "motion": "turns PbO₄ groups"}, {"frequency_cm-1": 198, "symmetry": "Ag", "relative_intensity": null, "raman_active": true, "kinetic_energy": "O 53%, K 44%"}, {"frequency_cm-1": 211, "symmetry": "Au", "relative_intensity": 60, "raman_active": false, "kinetic_energy": "O 83%", "motion": "bends PbO₄ groups"}, {"frequency_cm-1": 223, "symmetry": "Au", "relative_intensity": 74, "raman_active": false, "kinetic_energy": "O 85%", "motion": "bends PbO₄ groups"}, {"frequency_cm-1": 230, "symmetry": "Ag", "relative_intensity": null, "raman_active": true, "kinetic_energy": "O 88%", "motion": "bends PbO₄ groups"}, {"frequency_cm-1": 239, "symmetry": "Ag", "relative_intensity": null, "raman_active": true, "kinetic_energy": "O 86%", "motion": "bends PbO₄ groups"}, {"frequency_cm-1": 244, "symmetry": "Ag", "relative_intensity": null, "raman_active": true, "kinetic_energy": "O 93%", "motion": "bends PbO₄ groups"}, {"frequency_cm-1": 246, "symmetry": "Au", "relative_intensity": 61, "raman_active": false, "kinetic_energy": "O 87%", "motion": "bends PbO₄ groups"}, {"frequency_cm-1": 266, "symmetry": "Au", "relative_intensity": 30, "raman_active": false, "kinetic_energy": "O 88%", "motion": "bends PbO₄ groups"}, {"frequency_cm-1": 266, "symmetry": "Ag", "relative_intensity": null, "raman_active": true, "kinetic_energy": "O 95%", "motion": "bends PbO₄ groups"}, {"frequency_cm-1": 290, "symmetry": "Au", "relative_intensity": 15, "raman_active": false, "kinetic_energy": "O 95%", "motion": "bends PbO₄ groups"}, {"frequency_cm-1": 292, "symmetry": "Ag", "relative_intensity": null, "raman_active": true, "kinetic_energy": "O 92%", "motion": "bends PbO₄ groups"}, {"frequency_cm-1": 497, "symmetry": "Au", "relative_intensity": 100, "raman_active": false, "kinetic_energy": "O 92%", "motion": "stretches Pb–O antisymmetrically"}, {"frequency_cm-1": 499, "symmetry": "Ag", "relative_intensity": null, "raman_active": true, "kinetic_energy": "O 93%", "motion": "stretches Pb–O antisymmetrically"}, {"frequency_cm-1": 502, "symmetry": "Au", "relative_intensity": 93, "raman_active": false, "kinetic_energy": "O 93%", "motion": "stretches Pb–O antisymmetrically"}, {"frequency_cm-1": 511, "symmetry": "Ag", "relative_intensity": null, "raman_active": true, "kinetic_energy": "O 92%", "motion": "stretches Pb–O antisymmetrically"}, {"frequency_cm-1": 527, "symmetry": "Au", "relative_intensity": 92, "raman_active": false, "kinetic_energy": "O 92%", "motion": "stretches Pb–O antisymmetrically"}, {"frequency_cm-1": 548, "symmetry": "Ag", "relative_intensity": null, "raman_active": true, "kinetic_energy": "O 92%", "motion": "stretches Pb–O antisymmetrically"}, {"frequency_cm-1": 567, "symmetry": "Ag", "relative_intensity": null, "raman_active": true, "kinetic_energy": "O 99%", "motion": "stretches Pb–O symmetrically"}, {"frequency_cm-1": 570, "symmetry": "Au", "relative_intensity": 4, "raman_active": false, "kinetic_energy": "O 99%", "motion": "stretches Pb–O symmetrically"}]}, "structure": {"cell": {"a": 6.586, "b": 6.578, "c": 9.886, "alpha": 71.59, "beta": 79.6, "gamma": 67.54}, "sites": [["K", "2i", 0.2282, 0.4565, 0.1109], ["K", "2i", 0.2446, 0.2593, 0.5224], ["K", "2i", 0.2537, 0.9126, 0.3249], ["K", "2i", 0.2728, 0.0136, 0.9379], ["Pb", "2i", 0.2824, 0.6529, 0.7449], ["O", "2i", 0.0256, 0.7978, 0.8825], ["O", "2i", 0.1321, 0.6587, 0.5762], ["O", "2i", 0.4766, 0.8581, 0.6941], ["O", "2i", 0.4779, 0.3312, 0.8609]], "relaxed_in": "r²SCAN", "starting_structure": "a measured one from the Crystallography Open Database"}, "ground_state": {"method": "r²SCAN", "program": "dft", "energy_above_hull_meV_per_atom": 0, "magnetic_order": "none"}, "notes_on_the_results": {"notes": ["The second strongest line, at 502 cm⁻¹, is 93% as strong as the strongest, so a small error could make them change places.", "The Born charges, as means over directions and each element's atoms, are 1.13 for K, 2.71 for Pb and −1.81 for O. A line's dipole needn't follow from the mean Born charges, since their principal values run from 0.84 to 1.36 for K and from −2.46 to −1.43 for O."]}, "run_times": {"this_property": ["r²SCAN DFPT Γ-point phonons, permittivity and Born charges with their ground state (18 atoms, 48 k-points, further k-points of its own for the field's response): 83 s on 16 vCPUs (AMD EPYC)."]}}